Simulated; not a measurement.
{"material": "amorphous SiO₂/largely crystalline HfO₂ with an oxide layer of 50% Be and 50% Ce", "family": "dipole layers between amorphous silica and largely crystalline hafnia", "design": {"dopant": "Be", "codopant": "Ce", "share": 50}, "added_cations_1e14_per_cm2": {"Be": 3.63, "Ce": 3.63}, "method": "Learned potentials made this structure. NEP89 quenched the two films, and PET-MAD relaxed them, and then, with every mass set to 25 u, melted the middle of the stack at 5000 K, held it at 3200 K for 4.5 ps, cooled it to 1400 K in 9 ps and then to 100 K, and relaxed it. r²SCAN at 500 eV (PAW, Γ point, dipole correction) then relaxed it for up to 12 steps, towards 0.12 eV/Å. Atoms tagged 0 stayed where the potentials put them, and those tagged 2 moved as one body. The undoped stacks' and crystalline oxides' values were calculated beforehand in the DFT code, with the same PAW files. A threshold shift is the vacuum step of a blank, which is the same stack with a layer of HfO₂, less this stack's.", "check_against_measurements": "This method missed its check: for six elements, differences between mean shifts were 0.32 V off, where 0.25 was allowed and predicting no change gives 0.44. That supports a large change's direction, and not its size. The other quantities are unchecked. No measured shift was compared for Be. No measured shift was compared for Ce.", "limits": "There is no silicon channel, gate metal or fixed charge, and the layer was put at the interface by hand. The potentials have no explicit long-range electrostatics. PET-MAD's energies favour large dipoles more than r²SCAN's do, so it probably exaggerates differences between layers. The slab's free faces can set its gap. The melt's height is fixed by an assumed volume for each oxide, which the added thickness mostly repeats.", "note": "This is one small glass. Its step scatters from glass to glass by 0.6 to 1.2 V, depending on the layer, so only the mean of many is a prediction. A state's shares are as the DFT code divides it among the atoms, and another division would give other shares.", "zero_of_the_shifts": "The blank only adds HfO₂ to HfO₂, which should shift nothing, yet its vacuum step lies 0.26 ± 0.05 V from that of the stack with no layer, for an unknown cause. So the zero of these shifts is unsure by about that much, and those from the blank were mostly more negative than the measured ones.", "threshold_shift_of_all_cells_V": {"mean": -0.338, "standard_error": 0.061, "cells": 125, "mean_from_the_stack_with_no_layer": -0.088}, "r2SCAN": {"vacuum_step_hafnia_less_silica_eV": -1.274, "slab_gap_eV": 1.234, "highest_filled_state_shares": {"O": 0.91, "Si": 0.01, "Hf": 0.03, "Ce": 0.04, "Be": 0.01}, "lowest_empty_state_shares": {"O": 0.03, "Si": 0.0, "Hf": 0.0, "Ce": 0.97, "Be": 0.0}, "threshold_shift_V": -0.022, "largest_force_left_eV_per_angstrom": 0.064, "dopants": {"Be": {"effective_coordination_number": 3.4, "oxygen_bond_angstrom": 1.597, "share_of_its_oxygens_on_Si": 0.38, "share_of_its_oxygens_on_Hf": 0.46}, "Ce": {"effective_coordination_number": 4.35, "oxygen_bond_angstrom": 2.19, "share_of_its_oxygens_on_Si": 0.28, "share_of_its_oxygens_on_Hf": 0.61}}, "Si_O_Si_bridges": 43, "oxygens_on_one_Si": 10, "O_O_bonds": 0}, "structure_from_the_learned_potentials": {"cell_angstrom": [10.5, 10.5, 29.0], "elements": "O O Si O O O O Si O O O Si O O O Si O Si Si O O O O O O O Si O Si Si O O O Si O O Si O Si O Si O O O O Si O O Si O Si O O O O Si O O Si O O Si Si O O Si Si O Si Si O O O O Hf O O O O O O O O O Hf Hf O Hf Hf O O Hf O Hf O O O Hf O Hf Hf O O O O O O Hf Hf O O O Hf Hf O O Hf O Hf O O Hf O O O Hf O O O O Hf Hf O Hf O O O Hf O O O O Hf Hf O Ce O O O O O Ce O Be O Be Be O O Ce Ce O Be O", "tags": "10001001100001100100101100100110101011111001100111110011100001001111001122121112221222121112211211212121222122111212121122221221111222112111212111111111111111111111", "positions_angstrom": [[6.442, 9.074, 10.131], [10.329, 9.98, 5.673], [3.38, 1.358, 6.376], [6.757, 5.049, 8.57], [0.543, 9.266, 10.275], [6.169, 8.656, 5.873], [4.841, 9.188, 8.055], [3.502, 8.689, 12.071], [5.108, 0.292, 14.952], [3.032, 5.545, 5.448], [8.821, 7.913, 5.749], [7.364, 7.682, 6.416], [7.902, 3.769, 6.601], [8.539, 7.49, 10.445], [3.02, 2.164, 10.494], [0.332, 0.782, 6.491], [10.494, 8.426, 7.781], [4.16, 2.079, 9.364], [10.331, 9.633, 8.87], [9.469, 2.91, 8.597], [9.031, 4.961, 10.185], [4.723, 3.605, 9.197], [4.916, 5.887, 10.394], [5.188, 0.84, 9.761], [10.488, 4.592, 6.893], [1.016, 7.548, 5.482], [10.069, 3.779, 9.883], [3.54, 8.05, 6.11], [9.413, 3.357, 7.036], [4.182, 5.692, 11.855], [10.248, 2.292, 14.032], [0.295, 0.471, 8.095], [10.374, 2.998, 11.269], [10.304, 8.426, 6.151], [5.358, 5.339, 12.909], [1.853, 0.997, 6.056], [0.495, 9.543, 11.892], [2.587, 6.818, 15.307], [3.221, 2.784, 11.989], [8.969, 4.766, 14.349], [0.373, 2.113, 12.552], [9.912, 2.078, 6.169], [6.963, 6.157, 6.113], [6.54, 3.904, 10.957], [0.931, 4.519, 9.361], [3.625, 4.202, 6.214], [1.872, 6.428, 7.613], [0.904, 9.675, 17.573], [7.797, 8.5, 9.452], [3.348, 7.035, 12.184], [5.771, 4.657, 9.757], [0.142, 0.605, 12.05], [3.558, 1.579, 7.983], [3.666, 2.724, 5.524], [4.589, 2.177, 12.592], [5.054, 9.699, 9.584], [3.882, 9.146, 10.553], [4.324, 0.111, 5.909], [2.386, 6.914, 6.13], [5.187, 4.408, 6.581], [7.48, 7.823, 8.016], [9.006, 6.17, 11.275], [4.714, 9.126, 6.454], [2.556, 3.998, 7.437], [10.002, 8.832, 12.945], [6.726, 4.597, 12.415], [4.886, 1.086, 16.334], [1.969, 2.278, 12.854], [6.7, 4.818, 6.959], [1.29, 4.928, 7.849], [7.771, 5.814, 12.272], [8.746, 9.788, 9.194], [6.402, 5.84, 23.488], [1.152, 8.594, 21.727], [4.815, 6.04, 19.362], [1.143, 5.866, 21.536], [4.985, 8.363, 15.868], [2.985, 5.022, 19.847], [9.779, 3.716, 16.347], [4.655, 8.596, 21.715], [4.654, 0.621, 21.53], [6.402, 0.59, 23.483], [6.367, 10.246, 19.889], [2.899, 5.842, 23.482], [9.904, 9.714, 22.025], [8.15, 1.877, 23.12], [7.915, 2.251, 18.38], [8.15, 7.126, 23.117], [1.088, 0.44, 19.289], [8.236, 4.806, 18.009], [4.547, 9.247, 13.138], [4.652, 1.879, 23.114], [4.65, 3.345, 21.725], [4.498, 0.639, 19.459], [6.418, 4.767, 19.851], [9.901, 8.279, 23.552], [5.035, 2.426, 18.731], [8.27, 0.508, 19.395], [6.399, 8.281, 23.539], [6.238, 8.522, 17.487], [4.651, 7.131, 23.109], [7.778, 7.406, 16.714], [6.399, 3.031, 23.549], [2.679, 1.841, 19.448], [1.147, 3.342, 21.724], [9.898, 5.837, 23.488], [8.157, 8.591, 21.727], [9.663, 8.574, 17.087], [9.897, 4.461, 22.017], [9.898, 3.029, 23.545], [4.754, 4.84, 17.757], [7.857, 10.426, 13.597], [8.175, 6.118, 19.509], [2.898, 4.462, 22.017], [9.896, 9.802, 19.903], [2.905, 8.28, 23.539], [6.46, 3.582, 17.673], [9.905, 0.588, 23.496], [9.835, 3.262, 18.302], [10.412, 6.28, 12.019], [2.899, 3.03, 23.544], [2.904, 9.713, 22.014], [8.157, 0.615, 21.539], [4.652, 5.866, 21.532], [9.849, 4.69, 19.939], [1.15, 1.877, 23.116], [2.906, 0.589, 23.481], [1.97, 7.189, 18.187], [1.05, 4.585, 14.478], [5.052, 10.451, 17.549], [8.75, 5.591, 16.15], [6.401, 4.462, 22.019], [8.148, 3.338, 21.725], [1.148, 7.128, 23.116], [4.479, 7.686, 18.226], [6.979, 4.552, 15.869], [8.149, 5.865, 21.536], [1.062, 5.993, 19.351], [10.191, 7.041, 15.837], [2.889, 9.896, 19.866], [1.147, 0.619, 21.536], [9.787, 7.107, 18.765], [6.408, 9.714, 22.014], [3.048, 8.035, 16.707], [3.377, 1.725, 16.423], [2.988, 3.361, 18.012], [0.865, 1.796, 17.521], [10.02, 1.748, 19.632], [6.625, 7.312, 19.222], [8.061, 9.713, 17.807], [3.178, 4.418, 11.884], [6.257, 0.971, 13.148], [1.992, 9.17, 12.423], [10.217, 3.732, 14.771], [7.061, 3.326, 13.372], [9.205, 9.691, 13.975], [4.416, 9.381, 14.732], [1.089, 4.442, 18.112], [6.026, 2.207, 16.269], [0.989, 6.456, 13.93], [1.223, 0.613, 15.751], [9.852, 9.835, 15.422], [7.64, 3.973, 14.618], [2.751, 9.657, 15.449]]}, "structure_after_r2SCAN": {"cell_angstrom": [10.5, 10.5, 29.0], "elements": "O O Si O O O O Si O O O Si O O O Si O Si Si O O O O O O O Si O Si Si O O O Si O O Si O Si O Si O O O O Si O O Si O Si O O O O Si O O Si O O Si Si O O Si Si O Si Si O O O O Hf O O O O O O O O O Hf Hf O Hf Hf O O Hf O Hf O O O Hf O Hf Hf O O O O O O Hf Hf O O O Hf Hf O O Hf O Hf O O Hf O O O Hf O O O O Hf Hf O Hf O O O Hf O O O O Hf Hf O Ce O O O O O Ce O Be O Be Be O O Ce Ce O Be O", "tags": "10001001100001100100101100100110101011111001100111110011100001001111001122121112221222121112211211212121222122111212121122221221111222112111212111111111111111111111", "positions_angstrom": [[6.436, 9.11, 10.119], [10.329, 9.98, 5.673], [3.38, 1.358, 6.376], [6.757, 5.049, 8.57], [0.536, 9.405, 10.302], [6.169, 8.656, 5.873], [4.841, 9.188, 8.055], [3.52, 8.82, 12.06], [5.146, 0.742, 14.818], [3.032, 5.545, 5.448], [8.821, 7.913, 5.749], [7.364, 7.682, 6.416], [7.902, 3.769, 6.601], [8.584, 7.564, 10.392], [2.98, 2.223, 10.487], [0.332, 0.782, 6.491], [10.494, 8.426, 7.781], [4.134, 2.097, 9.367], [10.331, 9.633, 8.87], [9.469, 2.91, 8.597], [9.035, 5.012, 10.14], [4.723, 3.605, 9.197], [4.956, 5.934, 10.357], [5.174, 0.872, 9.782], [10.488, 4.592, 6.893], [1.016, 7.548, 5.482], [10.054, 3.812, 9.857], [3.54, 8.05, 6.11], [9.413, 3.357, 7.036], [4.211, 5.799, 11.815], [10.248, 2.605, 14.02], [0.295, 0.471, 8.095], [10.319, 3.011, 11.239], [10.304, 8.426, 6.151], [5.354, 5.376, 12.875], [1.853, 0.997, 6.056], [0.497, 9.64, 11.916], [2.694, 7.148, 15.146], [3.196, 2.961, 11.928], [9.06, 5.166, 14.234], [0.378, 2.278, 12.573], [9.912, 2.078, 6.169], [6.963, 6.157, 6.113], [6.548, 3.914, 10.955], [0.938, 4.52, 9.36], [3.625, 4.202, 6.214], [1.872, 6.428, 7.613], [0.832, 10.296, 17.476], [7.789, 8.544, 9.425], [3.48, 7.178, 12.195], [5.771, 4.663, 9.75], [0.239, 0.702, 12.256], [3.558, 1.579, 7.983], [3.666, 2.724, 5.524], [4.605, 2.447, 12.516], [5.046, 9.73, 9.571], [3.842, 9.21, 10.514], [4.324, 0.111, 5.909], [2.386, 6.914, 6.13], [5.187, 4.408, 6.581], [7.48, 7.823, 8.016], [9.03, 6.241, 11.213], [4.714, 9.126, 6.454], [2.556, 3.998, 7.437], [9.937, 8.94, 12.901], [6.74, 4.688, 12.373], [4.905, 1.553, 16.204], [1.974, 2.485, 12.852], [6.7, 4.818, 6.959], [1.29, 4.928, 7.849], [7.74, 5.925, 12.159], [8.738, 9.826, 9.153], [6.462, 6.454, 23.376], [1.212, 9.208, 21.615], [4.888, 6.569, 19.255], [1.204, 6.481, 21.424], [5.099, 8.826, 15.738], [3.035, 5.615, 19.706], [9.769, 4.145, 16.246], [4.716, 9.21, 21.604], [4.714, 1.235, 21.419], [6.462, 1.204, 23.371], [6.425, 10.818, 19.778], [2.96, 6.456, 23.37], [9.965, 10.328, 21.913], [8.21, 2.491, 23.008], [7.967, 2.778, 18.26], [8.211, 7.74, 23.006], [1.135, 1.035, 19.194], [8.284, 5.349, 17.887], [4.524, 9.568, 13.058], [4.712, 2.493, 23.002], [4.711, 3.959, 21.613], [4.557, 1.193, 19.347], [6.492, 5.329, 19.746], [9.962, 8.893, 23.44], [5.08, 2.969, 18.613], [8.321, 1.047, 19.276], [6.46, 8.896, 23.428], [6.311, 9.038, 17.383], [4.712, 7.745, 22.997], [7.834, 7.904, 16.592], [6.46, 3.645, 23.437], [2.744, 2.436, 19.349], [1.208, 3.956, 21.613], [9.959, 6.451, 23.376], [8.218, 9.205, 21.615], [9.709, 9.034, 16.971], [9.957, 5.075, 21.906], [9.958, 3.643, 23.433], [4.817, 5.363, 17.644], [7.906, 10.721, 13.444], [8.232, 6.67, 19.392], [2.958, 5.076, 21.906], [9.956, 10.389, 19.809], [2.965, 8.895, 23.427], [6.509, 4.078, 17.543], [9.965, 1.203, 23.385], [9.892, 3.818, 18.203], [10.447, 6.382, 11.921], [2.959, 3.644, 23.433], [2.965, 10.328, 21.902], [8.217, 1.229, 21.428], [4.713, 6.48, 21.42], [9.91, 5.276, 19.822], [1.21, 2.492, 23.005], [2.966, 1.204, 23.37], [1.961, 7.775, 18.006], [1.141, 4.853, 14.435], [5.121, 10.955, 17.437], [8.763, 6.063, 16.006], [6.462, 5.076, 21.907], [8.208, 3.952, 21.613], [1.209, 7.742, 23.004], [4.536, 8.18, 18.106], [7.031, 4.986, 15.72], [8.209, 6.479, 21.424], [1.125, 6.56, 19.22], [10.257, 7.449, 15.759], [2.935, 10.487, 19.746], [1.207, 1.233, 21.424], [9.838, 7.676, 18.674], [6.468, 10.328, 21.902], [3.17, 8.381, 16.511], [3.386, 2.153, 16.319], [3.038, 3.899, 17.87], [0.949, 2.368, 17.429], [10.064, 2.328, 19.538], [6.688, 7.872, 19.115], [8.125, 10.219, 17.699], [3.138, 4.584, 11.771], [6.278, 1.222, 12.977], [1.972, 9.165, 12.43], [10.266, 4.104, 14.704], [7.184, 3.498, 13.386], [9.253, 9.981, 13.86], [4.442, 9.814, 14.64], [1.132, 5.01, 17.981], [6.002, 2.708, 16.169], [0.996, 6.721, 13.855], [1.252, 1.076, 15.696], [9.934, 10.225, 15.262], [7.767, 4.311, 14.553], [2.804, 10.049, 15.378]]}, "run_times": ["melt and quench of 2 cells with the learned potential PET-MAD, 64 runs (164 atoms): 2,115 to 5,025 s each on 4 vCPUs (AMD EPYC, Intel Xeon).", "r²SCAN relaxation, 128 runs (164 atoms): 393 to 2,494 s each on 16 vCPUs (AMD EPYC, Intel Xeon).", "HSE06 single point, 4 runs (164 atoms): 397 to 763 s each on 16 vCPUs (AMD EPYC)."]}